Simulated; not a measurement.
{"formula": "GdB2", "space_group": "P6/mmm", "property": "surface energy and work function", "of": {"face": "(1 0 -1 0)", "terminations": ["Gd, with B at 0.95 Å beneath it as cut", "B, with B at 0.95 Å beneath it as cut"]}, "method": {"name": "r²SCAN on a slab", "program": "dft", "known_error": "In our r²SCAN tests on four faces of Fe and Ni, work functions were 0.25 to 1.0 eV too low, and Fe's mean surface energy matched measurement; other magnets' are untested."}, "notes": ["The slab was started in the crystal's magnetic order, and no other was tried at the face.", "The surface stress is rough: in our test on one face of a metal, it went from 0.8 to 1.9 N/m with the mesh and the thickness.", "The moments are sizes, for each element's outermost atoms, however deep those lie. Each is within a sphere whose radius is about 0.4 of its atom's shortest bond, so a change in that bond at the face changes the value by that alone.", "The cut breaks 45.9 Gd–B (2.75 Å), 15.3 Gd–Gd (3.30 Å) and 7.6 B–B (1.90 Å) bonds per nm², for the two new faces together.", "The slab's two sides differ, so its energy and stress are their means, and any pair of numbers is in the order of the terminations.", "The slab is bare and stoichiometric. A learned potential (PET-OMat, with Tb for Gd) chose its cut and starting positions, from which r²SCAN relaxed it, with its middle held. A reconstruction may have been missed, and no other thickness was tried.", "The remaining notes are on the crystal's structure and ground state.", "The measured crystal that matches it was made under high pressure, and may be only metastable at normal pressure.", "r²SCAN can choose the wrong magnetic order in a metal."], "values": {"mean_surface_energy_J_per_m2": 2.22, "work_function_eV": [2.93, 4.87], "mean_tensile_surface_stress_averaged_over_directions_N_per_m": 1.9, "outer_atoms_move_out_from_slab_middle_A": [{"Gd": 0.06}, {"B": -0.42}], "moment_within_spheres_of_topmost_atoms_μB": [{"Gd": 7.16}, {"Gd": 6.99}], "their_moment_within_spheres_in_the_crystal_μB": [{"Gd": 7.09}, {"Gd": 7.09}]}, "structure": {"cell": {"a": 3.296, "c": 3.966}, "sites": [["Gd", "1a", 0, 0, 0], ["B", "2d", "1/3", "2/3", 0.5]], "relaxed_in": "r²SCAN", "starting_structure": "a measured one from the Crystallography Open Database", "slab": {"atoms": 12, "thickness_A": 11.4, "surface_cell": {"a": 3.3, "b": 3.97, "gamma": 90.0}}}, "ground_state": {"method": "r²SCAN", "program": "dft", "energy_above_hull_meV_per_atom": 64, "magnetic_order": "ferromagnetic"}, "notes_on_the_results": {"notes": ["Another cut of this face gives 2.06 J/m²."]}, "run_times": {"this_property": ["The learned potential PET-OMat, first guess at the structure, which DFT may not use (3 atoms): 8 s on 4 vCPUs (Intel Xeon).", "The learned potential PET-OMat, screening and relaxations of candidate slabs, 4 runs (at most 96 atoms): from 16 s (1 face) to 1.8 min (12 faces) on 16 vCPUs, summing to 2.9 min.", "r²SCAN relaxation in a fixed cell, 4 runs (spin-polarised, cell with vacuum): from 23 s (15 atoms, 121 k-points, 5 steps) to 31 s (24 atoms, 55 k-points, 5 steps) on 16 vCPUs (AMD EPYC), summing to 1.9 min.", "r²SCAN single point, 5 runs (spin-polarised): from 11 s (6 atoms, 2,890 k-points) to 72 s (15 atoms, 289 k-points, cell with vacuum) on 16 vCPUs, summing to 3.1 min.", "r²SCAN single point, 3 runs (spin-polarised): from 76 s (3 atoms, 5,474 k-points) to 99 s (6 atoms, 2,737 k-points) on 4 vCPUs, summing to 4.4 min.", "Together these used 2.4 vCPU-hours.", "These runs were for 4 cuts of its faces together."]}}